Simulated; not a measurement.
{"formula": "CeCo3B2", "space_group": "P6/mmm", "property": "sound speeds, the Debye temperature, and rough estimates of the thermal conductivity", "method": {"name": "Christoffel's equation for sound, starting from the crystal as relaxed in PBEsol", "program": "dft", "run_in": "PBEsol", "by_quantity": ["Debye temperature, longitudinal speed of sound, transverse speed of sound: PBEsol, from the elastic constants"], "in_general": "The elastic constants, from strained cells in the ground state's own method, give the speeds and the Debye temperature. Cahill's model gives the conductivity of a glass, and Slack's formula a rough one for the crystal, with no scattering calculated and the anharmonicity guessed from Poisson's ratio. In our test on 51 measured crystals, with r²SCAN's elastic constants, Slack's was typically off by a factor of 2.6, either way. The ground state's own program gives the stresses. Our own scripts fit the elastic constants to them, and apply the published formulas."}, "values": {"longitudinal_sound_speed_of_a_polycrystal_in_km/s": 6.71, "shear_sound_speed_of_a_polycrystal_in_km/s": 3.74, "Debye_mean_of_the_sound_speeds_in_km/s": 4.15, "highest_sound_speed_in_any_direction_in_km/s": 6.93, "lowest_sound_speed_in_any_direction_in_km/s": 3.29, "acoustic_impedance_of_a_polycrystal_in_MRayl": 59.0, "Debye_temperature_from_the_elastic_constants_in_K": 562, "least_lattice_thermal_conductivity_at_300_K_by_Cahill's_model_in_W/(m_K)": 1.31, "lattice_thermal_conductivity_at_300_K_by_Slack's_formula_in_W/(m_K)": null}, "structure": {"cell": {"a": 4.973, "c": 2.988}, "sites": [["Ce", "1a", 0, 0, 0], ["Co", "3g", 0.5, 0, 0.5], ["B", "2c", "1/3", "2/3", 0]], "relaxed_in": "PBEsol", "starting_structure": "a measured one from the Crystallography Open Database"}, "notes_on_the_results": {"notes": ["Sound, from the elastic constants by the DFT code's PBEsol: in a polycrystal 6.71 km/s lengthwise and 3.74 in shear, from a bulk modulus of 232 GPa, a shear modulus of 123 GPa and a density of 8.78 g/cm³. Its acoustic impedance is 59.0 MRayl.", "The three waves' speeds in km/s are 6.93, 4.24 and 3.72 along a; 6.06, 3.72 and 3.72 along c. Over all directions they range from 3.29 to 6.93.", "Debye temperature: 562 K, from a mean speed of 4.15 km/s, which is over the single crystal's directions and weights the slowest waves most.", "Cahill's model gives 1.31 W/(m K) at 300 K for the conductivity that its lattice would have as a glass, which is roughly the least that it could have.", "In PBEsol it is a metal, whose electrons carry and scatter heat, so Slack's estimate is left out."]}, "run_times": {"this_calculation": ["PBEsol relaxation in a fixed cell for the elastic constants, 4 runs (6 atoms, 4,508 k-points): from 9 s (1 step) to 2.1 min (3 steps) on 16 vCPUs, summing to 3.3 min."]}}